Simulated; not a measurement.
{"formula": "TiICl3", "space_group": "P2_1/m", "property": "band gap", "method": {"name": "HSE06, without phonons or spin–orbit coupling, but for the values that name the coupling", "program": "dft", "known_error": ""}, "notes": ["The change that spin–orbit coupling makes to the gap is from HSE06 made self-consistent with it.", "Coordinates of k are in the reciprocal axes of the conventional cell."], "caution": "The crystal's structure or ground state is in some doubt; see the notes after the results.", "values": {"band_gap_eV": 2.79, "gap_type": "indirect", "valence_top_at": "zone-boundary point k = (0.5, 0, 0.5)", "conduction_bottom_at": "Γ", "least_direct_gap_eV": 2.85, "least_direct_gap_at": "Γ", "band_gap_with_spin_orbit_eV": 2.72, "least_direct_gap_with_spin_orbit_eV": 2.79}, "structure": {"cell": {"a": 5.443, "b": 7.984, "c": 7.671, "beta": 89.33}, "sites": [["Ti", "2e", 0.2402, 0.25, 0.2362], ["I", "2e", 0.4882, 0.25, 0.5134], ["Cl", "2e", 0.4878, 0.25, 0.011], ["Cl", "4f", 0.0162, 0.0238, 0.2363]], "relaxed_in": "r²SCAN+rVV10", "starting_structure": "a calculated one from the Alexandria database"}, "ground_state": {"method": "r²SCAN+rVV10", "program": "dft", "energy_above_hull_meV_per_atom": 23, "band_gap_eV": 2.03, "band_gap_with_spin_orbit_eV": 1.96, "magnetic_order": "none"}, "notes_on_the_results": {"notes": ["The remaining notes are on the crystal's structure and ground state.", "The crystal's relaxation moved far from the starting structure."]}, "run_times": {"this_property": ["HSE06 single point with band energies, 2 runs (10 atoms): 9 s (12 k-points, bands at 1 k-point) and 15 s (36 k-points, bands at 6 k-points) on 16 vCPUs (Intel Xeon).", "HSE06+SOC single point with band energies (10 atoms, 12 k-points, bands at 1 k-point): 52 s on 16 vCPUs (Intel Xeon).", "Together these used 20 vCPU-minutes."]}}